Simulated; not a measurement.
{"material": "amorphous Zr₈₃Ga₁₇ oxide", "family": "optical oxide films and glasses", "design": {"base": "Zr", "second": "Ga", "second_percent": 17, "third": null, "third_percent": 0, "fourth": null, "fourth_percent": 0}, "nominal_atomic_percent": {"Ga": 5.83, "O": 65.69, "Zr": 28.47}, "method": "One cell of this glass, which learned potentials quenched from the melt and DFT then relaxed. One cell's values scatter about the glass's. Springs kept the hot anions from pairing. So fast a quench leaves more disorder than a real glass has, and the composition may really crystallise or unmix. VASP then calculated the cells in r²SCAN+rVV10 at one k-point, without spin. A cell counts as relaxed if no force is over 0.15 eV/Å. A learned potential proposes how the ions follow a strain or a field, and directions in which it slides are pinned. That can leave one cell's modulus a fifth too high. The moduli are Voigt's averages, an upper bound. Neighbours are counted within 1.32 times the cation's usual distance to its three nearest anions, and their means are over the cations. The mean bond length averages each kind of bond's median. The formation energy is from the elements' crystals and molecules, whose runs had their own cutoff and k-meshes, with no correction. The electrons' responses are plain r²SCAN's. The spectrum is of independent electrons on a finer mesh, with the empty bands raised by HSE06's shift. Tauc's line is fitted where α is 30,000 to 200,000 per cm, and no gap is given where it ends well below the cells' lowest transitions. The index is at 633 nm, from ε∞ in a finite field, with that spectrum's dispersion.", "check_against_measurements": {"summary": "Against measurements on dense films and bulk glasses of oxides and oxynitrides, this method's mean error, and its root-mean-square error in a change, were: density 1% low and 5% (45 cases); Young's modulus 18% low and 21% (29 cases); index 1% high and 3% (34 cases); dielectric constant κ 3% low and 37% (76 cases); Tauc gap 13% low and 23% (31 cases, and 1 with no value). Over amorphous materials of all sorts, they were 1% high and 2% for 50 bond lengths, and 1% high and 13% for 53 coordination numbers. No formation energy or thermal conductivity was compared.", "properties": {"density": {"bar": "met", "least_change_taken_as_resolved": "12%"}, "Young's modulus": {"bar": "missed, with an error in a change of 21% (23% among films), against a bar of 11% and 64% for predicting no change", "least_change_taken_as_resolved": "26%"}, "refractive index": {"bar": "missed, with an error in a change of 4.1% among films, against a bar of 3.5% and 19% for predicting no change", "least_change_taken_as_resolved": "7%"}, "dielectric constant κ": {"bar": "missed, with an error in a change of 37% (45% among films), against a bar of 15% and 90% for predicting no change", "least_change_taken_as_resolved": "57%"}, "Tauc gap": {"bar": "missed, with an error in a change of 23%, against a bar of 9% and 39% for predicting no change", "least_change_taken_as_resolved": "26%"}, "mean bond length": {"bar": "missed, with an error in a change of 2.7% among films, against a bar of 2% and 22% for predicting no change", "least_change_taken_as_resolved": "4%"}, "mean coordination number": {"bar": "missed, with an error in a change of 13% (15% among films), against a bar of 10% and 69% for predicting no change", "least_change_taken_as_resolved": "17%"}}}, "known_limit": "In the comparison with measurements, five of nine films with much La or Zr had a calculated κ of 1.6 to 1.8 times the measured one, though two of LaLuO₃ had a third too little. So a rise in κ that comes from adding either may not be real.", "atoms_in_the_cell": {"Ga": 6, "O": 67, "Zr": 29}, "density_g_per_cm3": 5.634, "youngs_modulus_gpa": 164.431, "mean_coordination": 6.314, "mean_bond_length_angstrom": 2.108, "formation_energy_ev_per_atom": -3.448, "bulk_modulus_gpa": 160.977, "shear_modulus_gpa": 61.827, "failures": [], "structure_from_the_learned_potential": {"cubic_cell_side_angstrom": 10.691, "positions_angstrom": {"Ga": [[0.528, 2.309, 2.698], [10.505, 1.853, 6.742], [0.185, 5.934, 1.927], [0.391, 5.503, 7.405], [2.563, 0.39, 7.165], [10.353, 0.518, 9.704]], "O": [[4.406, 4.846, 9.101], [10.666, 3.423, 5.788], [0.952, 7.223, 2.903], [6.667, 5.624, 1.561], [10.218, 2.963, 1.225], [1.369, 1.565, 4.479], [10.082, 0.88, 2.905], [0.97, 8.602, 5.287], [3.845, 7.448, 5.811], [7.146, 0.396, 2.153], [3.696, 2.877, 4.302], [1.125, 1.188, 10.575], [10.401, 9.578, 8.994], [7.968, 3.355, 3.162], [8.609, 6.317, 4.749], [9.428, 6.405, 0.712], [8.799, 0.546, 0.011], [7.075, 5.202, 9.887], [7.674, 3.395, 5.984], [9.443, 4.193, 9.841], [9.349, 5.205, 7.046], [5.855, 5.211, 4.256], [3.448, 7.908, 2.952], [1.346, 4.851, 0.912], [7.166, 2.862, 0.667], [7.628, 8.73, 1.319], [3.802, 4.471, 6.552], [5.257, 7.817, 1.003], [9.27, 9.303, 3.759], [3.28, 5.477, 3.665], [2.268, 2.327, 7.009], [6.129, 1.882, 4.64], [1.396, 5.673, 5.838], [3.397, 7.163, 8.796], [2.766, 3.219, 10.299], [4.559, 0.901, 1.806], [9.658, 4.97, 2.833], [5.083, 9.52, 7.534], [9.032, 8.585, 6.65], [6.395, 7.59, 6.371], [1.227, 3.918, 3.445], [3.092, 9.761, 0.354], [3.429, 0.821, 8.825], [4.782, 10.132, 3.642], [5.318, 2.227, 7.084], [6.898, 10.006, 5.696], [3.937, 5.494, 0.965], [2.337, 9.349, 7.949], [0.371, 7.115, 8.343], [1.391, 4.636, 8.699], [4.923, 3.462, 1.993], [10.619, 9.181, 1.006], [3.482, 10.686, 5.617], [7.436, 0.052, 8.213], [1.772, 10.138, 3.129], [5.856, 7.61, 9.023], [5.13, 2.352, 9.96], [9.16, 1.017, 5.76], [1.55, 7.315, 0.142], [7.597, 2.42, 8.409], [10.432, 2.005, 8.556], [6.18, 8.058, 3.687], [5.671, 10.27, 10.368], [6.264, 5.025, 7.223], [2.32, 2.024, 2.025], [0.698, 0.175, 6.6], [8.354, 7.896, 9.382]], "Zr": [[6.998, 7.182, 0.111], [6.958, 1.155, 9.914], [4.059, 9.131, 9.176], [5.498, 4.218, 0.145], [3.25, 1.219, 0.192], [2.637, 5.708, 10.015], [7.251, 8.792, 7.833], [7.266, 1.273, 6.44], [4.857, 6.418, 7.429], [8.61, 4.312, 1.166], [5.003, 9.188, 5.44], [3.296, 0.876, 3.694], [10.28, 7.825, 10.166], [2.936, 4.057, 2.247], [0.556, 3.22, 10.152], [5.642, 9.66, 1.818], [3.88, 2.948, 8.225], [5.124, 6.459, 2.846], [5.54, 3.759, 5.542], [2.227, 7.074, 4.549], [6.425, 2.203, 2.692], [0.44, 8.812, 7.25], [2.072, 3.64, 5.361], [1.973, 8.679, 1.709], [7.997, 8.121, 4.867], [0.195, 10.492, 4.516], [7.984, 4.346, 8.201], [9.004, 10.169, 1.845], [9.009, 4.404, 4.77]]}}, "structure_relaxed_by_dft": {"cubic_cell_side_angstrom": 10.682, "positions_angstrom": {"Ga": [[0.523, 2.313, 2.698], [10.526, 1.858, 6.73], [0.185, 5.927, 1.934], [0.387, 5.476, 7.394], [2.556, 0.375, 7.168], [10.34, 0.516, 9.696]], "O": [[4.404, 4.839, 9.089], [10.655, 3.445, 5.792], [0.948, 7.231, 2.901], [6.666, 5.61, 1.554], [10.201, 2.961, 1.221], [1.356, 1.582, 4.478], [10.068, 0.878, 2.905], [0.983, 8.597, 5.284], [3.852, 7.436, 5.797], [7.138, 0.392, 2.161], [3.697, 2.871, 4.304], [1.134, 1.194, 10.554], [10.392, 9.562, 8.983], [7.958, 3.349, 3.157], [8.604, 6.324, 4.745], [9.417, 6.401, 0.712], [8.783, 0.542, 0.012], [7.067, 5.193, 9.873], [7.667, 3.389, 5.979], [9.436, 4.196, 9.822], [9.325, 5.229, 7.029], [5.856, 5.195, 4.247], [3.45, 7.907, 2.954], [1.341, 4.85, 0.903], [7.151, 2.852, 0.665], [7.624, 8.713, 1.332], [3.789, 4.471, 6.548], [5.253, 7.803, 0.997], [9.273, 9.296, 3.758], [3.276, 5.465, 3.659], [2.243, 2.321, 6.994], [6.123, 1.871, 4.637], [1.398, 5.679, 5.831], [3.399, 7.152, 8.793], [2.771, 3.238, 10.315], [4.562, 0.912, 1.809], [9.639, 4.967, 2.834], [5.075, 9.506, 7.527], [9.035, 8.574, 6.647], [6.402, 7.579, 6.368], [1.224, 3.934, 3.439], [3.107, 9.758, 0.36], [3.419, 0.831, 8.814], [4.786, 10.127, 3.642], [5.309, 2.231, 7.086], [6.899, 9.989, 5.688], [3.934, 5.496, 0.96], [2.332, 9.326, 7.961], [0.377, 7.09, 8.352], [1.405, 4.61, 8.682], [4.917, 3.471, 1.996], [10.619, 9.193, 1.001], [3.471, 10.67, 5.612], [7.421, 0.048, 8.199], [1.779, 10.134, 3.131], [5.858, 7.606, 9.019], [5.112, 2.341, 9.956], [9.164, 1.02, 5.746], [1.553, 7.309, 0.153], [7.591, 2.414, 8.398], [10.412, 2.009, 8.551], [6.172, 8.037, 3.686], [5.668, 10.257, 10.357], [6.253, 5.01, 7.215], [2.32, 2.023, 2.026], [0.692, 0.158, 6.598], [8.358, 7.884, 9.376]], "Zr": [[7.004, 7.17, 0.11], [6.944, 1.155, 9.897], [4.056, 9.117, 9.176], [5.489, 4.216, 0.136], [3.255, 1.229, 0.194], [2.636, 5.704, 10.005], [7.253, 8.779, 7.831], [7.267, 1.269, 6.422], [4.86, 6.416, 7.42], [8.589, 4.308, 1.167], [4.998, 9.182, 5.44], [3.298, 0.873, 3.693], [10.277, 7.821, 10.162], [2.936, 4.053, 2.234], [0.55, 3.22, 10.145], [5.638, 9.646, 1.817], [3.861, 2.948, 8.211], [5.118, 6.446, 2.839], [5.526, 3.755, 5.537], [2.225, 7.076, 4.544], [6.414, 2.202, 2.688], [0.433, 8.782, 7.243], [2.074, 3.65, 5.346], [1.973, 8.685, 1.704], [7.987, 8.125, 4.858], [0.191, 10.485, 4.519], [7.977, 4.341, 8.186], [8.989, 10.161, 1.851], [8.99, 4.41, 4.765]]}}, "run_times": ["melt and quench on the learned potential PET-MAD-S 1.6 (with VASP's single points, to correct its pressure), 6 runs (99 to 102 atoms): 6,680 to 15,645 s each on 4 vCPUs (AMD EPYC).", "r²SCAN+rVV10 relaxation in VASP, 6 runs (99 to 102 atoms): 601 to 1,948 s each on 16 vCPUs (AMD EPYC, Intel Xeon).", "r²SCAN response to a field in VASP, 4 runs (99 to 102 atoms): 1,029 to 4,419 s each on 16 vCPUs (AMD EPYC, Intel Xeon).", "r²SCAN+rVV10 force constants in VASP, 4 runs (99 to 102 atoms): 896 to 1,665 s each on 16 vCPUs (AMD EPYC, Intel Xeon).", "r²SCAN+rVV10 elastic constants in VASP, 6 runs (99 to 102 atoms): 1,460 to 1,878 s each on 16 vCPUs (AMD EPYC, Intel Xeon).", "HSE06 levels in VASP, 4 runs (99 to 102 atoms): 299 to 469 s each on 16 vCPUs (AMD EPYC).", "r²SCAN optical spectrum in VASP, 4 runs (99 to 102 atoms): 683 to 1,044 s each on 16 vCPUs (AMD EPYC, Intel Xeon)."]}